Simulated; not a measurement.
{"title": "the dangling bond of (*Ge)₂(*SiH)Ge• taking Cl from HCl, on Si₀.₅Ge₀.₅(100)-(2×1), with one H on each dimer atom", "sort": "a dangling bond's halogenation", "process": "chemical etching, by neutral molecules or atoms in a vacuum, with no ions, light or solvent", "equation": "(*Ge)₂(*SiH)Ge• + HCl(g) → (*Ge)₂(*SiH)GeCl + H(g)", "notation": "A star marks an atom that is bound to the rest of the solid, a dot a dangling bond, and (g) one molecule or atom in the gas.", "surface": "Si₀.₅Ge₀.₅(100)-(2×1), with one H on each dimer atom. On the reacting Ge atom, H was taken off, which leaves a dangling bond.", "molecules": ["HCl, hydrogen chloride"], "series": [{"series": "A dangling bond takes a halogen from a molecule (the surface: Si₀.₅Ge₀.₅(100)-(2×1), with one H on each dimer atom; the site: 1; the atom's end groups: none; the atom's bonds to the solid: 3)", "what_changes": "the etchant", "here": "HCl"}, {"series": "A dangling bond takes a halogen from a molecule (the etchant: HCl; the atom's end groups: none; the atom's bonds to the solid: 3)", "what_changes": "the surface and its site", "here": "Si₀.₅Ge₀.₅(100)-(2×1), with one H on each dimer atom; site 1; (*Ge)₂(*SiH)Ge"}], "method": {"slab": "The slab was cut from the bulk crystal, with 7 atomic layers and an H-capped back. The lowest 2 layers and their H are held. For this record DFT relaxed all but the 32 held atoms of the slab's 79 (Ge₂₈Si₂₈H₂₃), in a periodic cell of 11.07 by 11.07 Å at 90° (1.22 nm²) that is 27.5 Å high. The cell's sides and the held atoms' places were set beforehand, with our DFT code, another plane-wave PAW code.", "dft": "Plane-wave PAW DFT in VASP 6.6.1, with a cutoff of 500 eV, a 2×2 mesh of k-points shifted from Γ by 0.5 and 0.5 of a step, Gaussian smearing of 0.01 eV and a dipole correction. Each gas is one molecule in a box, at the same cutoff. The PAW datasets are VASP's Cl_h, Ge_GW, Ge_d, H_GW and Si, whose projectors are applied in real space on slabs. Of an element's two, the one with the d shell as valence is for its atoms in the bonds that the search named, those that leave, those bound to N, O or F before the step, and a gas's. Structures were converged on r²SCAN+rVV10's own forces, to 0.03 eV/Å unless a doubt says otherwise, by our optimiser, in which a learned potential only chooses the next point. Each energy is then a single point from a fresh start, with its total moment held at a whole number. Where a closed shell on a slab had orbitals that polarise easily, or a narrow gap, a start with opposed moments was tried too, and a triplet if that won, if the gap was narrow or, in r²SCAN+rVV10, if one atom had filled and empty levels close together. A molecule with a small gap was tried at other total moments. Other methods began from r²SCAN+rVV10's moments, and on a slab kept an open shell's total. The lowest state is given, and that search can miss a lower one. The values in HSE06-D3(BJ), rev-vdW-DF2 and RPBE are such single points on r²SCAN+rVV10's structures, and not those methods' own minima or saddles. RPBE has no dispersion term, so can put a state that dispersion binds, as it does a large adsorbed molecule, far too high. Short launches in RPBE start each run, seed its spins, and print the charges of r²SCAN+rVV10's orbitals, which they then hold still. Their energies and forces, of which VASP can warn, aren't used. HSE06's exact exchange is on VASP's coarser grid (PRECFOCK = Fast), which by an estimate puts about 1% of such cases off by 0.02 to 0.05 eV, or over 10% of a small value.", "search": "Paths were searched with the potential PET-MAD (PET-MAD-S 1.6, learned from r²SCAN without spin), with D3(BJ) added. From 1 choice of reacting atoms it relaxed 112 poses with the bonds half made, tried to climb from 16 of them to saddles, and drove the bonds from 10 other starts, and found 5 paths, repeats included. One of the lowest paths was then tried in DFT. Each saddle has a negative curvature in DFT, and was followed down on both sides. A lower path, or another reaction altogether, may exist. Any barrier between the gas and the path's start wasn't searched for in DFT. Beside those counts, a second search from 40 new starts, with another learned potential, offered DFT one further path. The path that is given came from it. The lowest product was also sought by a second search, from new starts.", "clusters": "A value “on a cluster” is the slab's in HSE06-D3(BJ), plus the named method's less HSE06-D3(BJ)'s on H10ClGe3Si, which is cut from each structure around the reacting atoms, with H on its 8 cut bonds. A gas is its own cluster. Those runs are PySCF's, all-electron and scalar-relativistic (X2C), with density fitting and no counterpoise correction. The functionals are in x2c-TZVPPall with added diffuse functions, and the VV10 and rVV10 terms are evaluated on densities that were converged without them. CCSD(T) is on restricted Hartree–Fock orbitals in x2c-TZVPPall, with a frozen core, and without the empty natural orbitals that MP2 and HSE06 hardly fill. MP2 adds those orbitals and the step to x2c-QZVPPall with diffuse functions, without extrapolating. Whatever the cluster leaves out, such as most of a molecule's binding by dispersion, stays the hybrid's. As a test of the cut, the change from r²SCAN+rVV10 to HSE06-D3(BJ) in the barrier differs by 0.04 eV between cluster and slab, or 4% of that value. In six steps of deposition, ωB97M-V's values on a cluster lay a mean 0.07 eV (6%) from its values on the whole slab in our DFT code, mostly binding more, and 0.19 eV (25%) for one adsorption.", "zero_point_terms": "They are harmonic, from the vibrations of 7 atoms at and around the reacting bonds, with all the others held. DFT's are from central differences of 0.03 Å, which soften the turning of an X–H, so that a free H₂'s or HF's reads up to about 200i cm⁻¹. "}, "known_errors": ["For five abstractions of H from silanes and germane by H or Br atoms in the gas, whose measured activation energies are 0.03 to 0.22 eV, r²SCAN+rVV10 and HSE06-D3(BJ) gave no barrier, and CCSD(T) on r²SCAN+rVV10's paths was 67% too low, so all missed our mark. These checks, and any counts of repeated searches, are from calculations in our DFT code, another code. The quickest 26 of 28 steps that were searched afresh in both codes had the same sort of outcome, though in one a search found only a part of the path. Their r²SCAN+rVV10 barriers and other energies differed by a mean 0.018 eV (under 2%), and by at most 0.05 eV but for two reaction energies (0.13 and 0.28 eV), whose searches probably found different products. The other 2 weren't compared.", "In a random 44 steps with a whole barrier, a harder search from another seed moved that by a mean 0.04 eV (3%), and lowered no highest saddle by over 0.05 eV, but in two it found only a barrier 0.3 or 0.5 eV (5 or 48%) higher. Of eight with a partial or stray path, it lowered one by 1.05 eV (75% of those barriers' mean). Of 11 with no barrier, it gave a saddle in one. ", "Energies are electronic ones, extrapolated to no smearing, with no zero-point, thermal or entropy terms and no spin–orbit coupling. They hold for this slab and coverage, and the slab's size wasn't varied for this case."], "doubts": ["Semilocal DFT spreads an unpaired electron too widely, which usually lowers a radical's barriers, and can remove them.", "The alloy is one random arrangement, with each layer half Ge and every dimer Si–Ge, whereas Ge gathers at a real face."], "reacting_bonds": {"mechanism_searched": "The reacting Ge atom takes Cl from the molecule, whose rest leaves as a radical. Its taking H instead wasn't searched, and may be easier.", "site_and_mechanism": "directly", "bonds_to_form": ["Ge52–Cl80"], "bonds_to_break": ["Cl80–H81"]}, "outcome": "One saddle was found on the path.", "values": [{"quantity": "barrier", "definition": "The energy of the saddle less that of the adsorbed complex. The path itself starts 0.04 eV above the latter, and no barrier between those two was calculated.", "eV": {"r²SCAN+rVV10": 1.02, "CCSD(T) on a cluster": 1.27, "HSE06-D3(BJ)": 1.14, "rev-vdW-DF2": 1.08, "RPBE": 1.07, "ωB97M-V on a cluster": 1.28}, "agreement": "The slab's 3 methods with dispersion span 0.12 eV, or 12% of r²SCAN+rVV10's value.", "zero_point_term_to_add_eV": {"r²SCAN+rVV10": -0.15}}, {"quantity": "saddle's energy from the gas", "definition": "The energy of the saddle less that of the reactants apart. It's negative where the saddle lies below the gas's level.", "eV": {"r²SCAN+rVV10": 0.8, "CCSD(T) on a cluster": 1.09, "HSE06-D3(BJ)": 0.88, "rev-vdW-DF2": 0.85, "RPBE": 1.15, "ωB97M-V on a cluster": 1.09}, "agreement": "The slab's 3 methods with dispersion agree on the sign, and span 0.08 eV, or 10% of r²SCAN+rVV10's value. RPBE, without dispersion, has the same sign as r²SCAN+rVV10.", "zero_point_term_to_add_eV": {"r²SCAN+rVV10": -0.14}}, {"quantity": "reverse barrier", "definition": "The energy of the saddle less that of the path's end.", "eV": {"r²SCAN+rVV10": 0.05, "CCSD(T) on a cluster": 0.26, "HSE06-D3(BJ)": 0.15, "rev-vdW-DF2": -0.01, "RPBE": 0.06, "ωB97M-V on a cluster": 0.24}, "agreement": "The slab's 3 methods with dispersion lie on both sides of zero, and span 0.16 eV.", "zero_point_term_to_add_eV": {"r²SCAN+rVV10": 0.0}}, {"quantity": "largest rise", "definition": "Each method's own largest rise from one state to a later one, between the reactants and the products, among the states that it calculated. In r²SCAN+rVV10 it's from the adsorbed complex to the saddle.", "eV": {"r²SCAN+rVV10": 1.02, "CCSD(T) on a cluster": 1.27, "HSE06-D3(BJ)": 1.14, "rev-vdW-DF2": 1.14, "RPBE": 1.15, "ωB97M-V on a cluster": 1.28}, "agreement": "The slab's 3 methods with dispersion span 0.12 eV, or 12% of r²SCAN+rVV10's value.", "zero_point_term_to_add_eV": {"r²SCAN+rVV10": -0.15}}, {"quantity": "adsorption energy", "definition": "The energy of the adsorbed complex less that of the reactants apart. It's negative where the gas binds, before it reacts. Only places near the reacting sites were searched.", "eV": {"r²SCAN+rVV10": -0.23, "CCSD(T) on a cluster": -0.18, "HSE06-D3(BJ)": -0.26, "rev-vdW-DF2": -0.23, "RPBE": 0.08, "ωB97M-V on a cluster": -0.19}, "agreement": "The slab's 3 methods with dispersion agree on the sign, and span 0.03 eV, or 13% of r²SCAN+rVV10's value. RPBE, without dispersion, has the opposite sign to r²SCAN+rVV10.", "zero_point_term_to_add_eV": {"r²SCAN+rVV10": 0.02}}, {"quantity": "reaction energy", "definition": "The energy of the products apart less that of the reactants apart. It's negative where the step releases energy. The surface after was relaxed from this path's end, and may not be in its lowest form.", "eV": {"r²SCAN+rVV10": 0.78, "CCSD(T) on a cluster": 0.81, "HSE06-D3(BJ)": 0.72, "rev-vdW-DF2": 0.9, "RPBE": 1.04, "ωB97M-V on a cluster": 0.79}, "agreement": "The slab's 3 methods with dispersion agree on the sign, and span 0.18 eV, or 23% of r²SCAN+rVV10's value. RPBE, without dispersion, has the same sign as r²SCAN+rVV10.", "zero_point_term_to_add_eV": {"r²SCAN+rVV10": -0.15}}, {"quantity": "reaction energy before anything leaves", "definition": "The energy of the path's end less that of the reactants apart.", "eV": {"r²SCAN+rVV10": 0.75, "CCSD(T) on a cluster": 0.83, "HSE06-D3(BJ)": 0.73, "rev-vdW-DF2": 0.86, "RPBE": 1.08, "ωB97M-V on a cluster": 0.85}, "agreement": "The slab's 3 methods with dispersion agree on the sign, and span 0.13 eV, or 17% of r²SCAN+rVV10's value. RPBE, without dispersion, has the same sign as r²SCAN+rVV10.", "zero_point_term_to_add_eV": {"r²SCAN+rVV10": -0.14}}, {"quantity": "desorption energy of what leaves", "definition": "The energy of the products apart less that of the path's end. It includes the surface's relaxation afterwards, and no barrier to it was searched for.", "eV": {"r²SCAN+rVV10": 0.03, "CCSD(T) on a cluster": -0.02, "HSE06-D3(BJ)": -0.01, "rev-vdW-DF2": 0.04, "RPBE": -0.04, "ωB97M-V on a cluster": -0.06}, "agreement": "The slab's 3 methods with dispersion lie on both sides of zero, and span 0.05 eV.", "zero_point_term_to_add_eV": {"r²SCAN+rVV10": -0.01}}], "rate_constants": {"about": "log₁₀ of rates in s⁻¹ over one saddle at one site, by harmonic transition-state theory. Each takes its method's energies, and r²SCAN+rVV10's quantum vibrations of the atoms that the zero-point terms cover, with those under 50 cm⁻¹ raised to that. The spread is that of the methods with dispersion. It isn't the whole error, since tunnelling, other paths, anharmonic motion and the other atoms' entropy are left out. None is given where a barrier is too low for the theory, or from a molecule that the method binds by under 3kT. They haven't been checked against measurements, and aren't rates of growth or etching.", "tables": [{"of": "From the gas over the saddle. It's for a free site and an ideal gas at 1 Torr, and holds while adsorbed molecules mostly desorb again. None is given where they would mostly fill the site.", "rates": [{"celsius": 25, "log10_per_second": {"r²SCAN+rVV10": -7.6, "CCSD(T) on a cluster": -12.5, "HSE06-D3(BJ)": -8.9, "rev-vdW-DF2": -8.5, "RPBE": -13.5, "ωB97M-V on a cluster": -12.6}, "spread_in_decades": 5.0}, {"celsius": 250, "log10_per_second": {"r²SCAN+rVV10": -2.4, "CCSD(T) on a cluster": -5.2, "HSE06-D3(BJ)": -3.2, "rev-vdW-DF2": -3.0, "RPBE": -5.8, "ωB97M-V on a cluster": -5.3}, "spread_in_decades": 2.9}, {"celsius": 600, "log10_per_second": {"r²SCAN+rVV10": 0.5, "CCSD(T) on a cluster": -1.2, "HSE06-D3(BJ)": 0.0, "rev-vdW-DF2": 0.2, "RPBE": -1.5, "ωB97M-V on a cluster": -1.2}, "spread_in_decades": 1.7}]}, {"of": "From the adsorbed complex over the saddle. The molecule can desorb instead, so this doesn't rank gases by how readily they react.", "rates": [{"celsius": 25, "log10_per_second": {"r²SCAN+rVV10": -1.9, "CCSD(T) on a cluster": -6.1, "HSE06-D3(BJ)": -3.9, "rev-vdW-DF2": -2.9, "RPBE": null, "ωB97M-V on a cluster": -6.3}, "spread_in_decades": 4.4}, {"celsius": 250, "log10_per_second": {"r²SCAN+rVV10": 4.7, "CCSD(T) on a cluster": 2.3, "HSE06-D3(BJ)": 3.5, "rev-vdW-DF2": 4.1, "RPBE": null, "ωB97M-V on a cluster": 2.2}, "spread_in_decades": 2.5}, {"celsius": 600, "log10_per_second": {"r²SCAN+rVV10": null, "CCSD(T) on a cluster": null, "HSE06-D3(BJ)": 7.6, "rev-vdW-DF2": null, "RPBE": null, "ωB97M-V on a cluster": null}}]}]}, "notes": ["A separate search over sites and conformers found no product of this equation alone that lies more than 0.05 eV below this path's."], "states": {"about": "All of these are r²SCAN+rVV10's, unless a key names another method. An atom's number is its place in the cell, and a bonded neighbour is any atom within about 1.3 times the sum of the covalent radii, which at a saddle can be a mere contact. Energies count from the surface before the step, with any arriving gas far away. An imaginary wavenumber is from DFT's curvature along a direction that the optimiser's model gave, so its size is roughly a lower limit. Stiff vibrations are the harmonic ones above 1300 cm⁻¹, of the atoms around the reacting bonds alone. An atom's moment is that within its Voronoi cell. A slab's gap and edges are those of the whole thin slab at its k-points, surface states and underside included, so they aren't the material's own. Those points omit Γ, so they can overstate even the slab's gap, and serve only to compare states. Where a molecule has no bound empty level, its LUMO is a state of its box. The dipole is the whole cell's, and is positive where its positive end is on top. Bader's charges are left out where their basins were doubtful, and on a slab with covalent bonds between like atoms, where their signs can mislead. Hirshfeld's are on another scale, and are usually several times smaller. ", "in_order": [{"state": "the surface before the step", "is": "a minimum", "stiff_vibrations_per_cm": [2156], "bonded_neighbours_Å": {"Ge52": "Ge44 2.45, Ge45 2.45, Si49 2.46"}, "hirshfeld_charges_e": {"Ge52": 0.01}, "moments_muB": {"cell": 1.0, "Ge52": 0.59}, "gap_eV": {"r²SCAN+rVV10": 0.89, "HSE06-D3(BJ)": 1.24}, "band_edges_from_the_vacuum_eV": {"r²SCAN+rVV10": {"highest_filled": -4.99, "lowest_empty": -4.1}, "HSE06-D3(BJ)": {"highest_filled": -5.15, "lowest_empty": -3.92}}, "dipole_e_Å": -0.01}, {"state": "the arriving gas", "is": "a molecule of HCl", "lengths_Å": {"Cl80–H81": 1.28}, "stiff_vibrations_per_cm": [2979], "bonded_neighbours_Å": {"Cl80": "H81 1.28", "H81": "Cl80 1.28"}, "hirshfeld_charges_e": {"Cl80": -0.11, "H81": 0.11}, "homo_lumo_gap_eV": {"r²SCAN+rVV10": 7.79, "HSE06-D3(BJ)": 8.3}}, {"state": "the adsorbed complex", "is": "a minimum off the path, the lowest that was found with the gas whole, which may lie at another site", "energy_eV": -0.23, "lengths_Å": {"Cl80–H81": 1.31, "H81–Ge52": 2.42, "Cl80–Ge52": 3.7}, "stiff_vibrations_per_cm": [2162, 2483], "bonded_neighbours_Å": {"Ge52": "Ge44 2.44, Ge45 2.46, Si49 2.46", "Cl80": "H81 1.31", "H81": "Cl80 1.31"}, "hirshfeld_charges_e": {"Ge52": 0.02, "Cl80": -0.08, "H81": 0.05}, "moments_muB": {"cell": 1.0, "Ge52": 0.45, "H81": 0.12}, "gap_eV": {"r²SCAN+rVV10": 0.78, "HSE06-D3(BJ)": 1.14}, "dipole_e_Å": -0.16}, {"state": "the path's start", "is": "a minimum", "energy_eV": -0.19, "lengths_Å": {"Ge52–Cl80": 3.88, "Cl80–H81": 1.29}}, {"state": "the saddle", "is": "a saddle", "energy_eV": 0.8, "lengths_Å": {"Ge52–Cl80": 2.27, "Cl80–H81": 1.88}, "angles_deg": {"H81–Cl80–Ge52": 177}, "imaginary_wavenumber_per_cm": 483, "stiff_vibrations_per_cm": [2168], "bonded_neighbours_Å": {"Ge52": "Cl80 2.27, Ge44 2.44, Ge45 2.45, Si49 2.46", "Cl80": "Ge52 2.27", "H81": "none"}, "hirshfeld_charges_e": {"Ge52": 0.09, "Cl80": -0.14, "H81": -0.02}, "moments_muB": {"cell": 1.0, "H81": 0.74, "Ge52": 0.13}, "gap_eV": {"r²SCAN+rVV10": 1.57, "HSE06-D3(BJ)": 1.98}, "dipole_e_Å": -0.26}, {"state": "the path's end", "is": "a minimum", "energy_eV": 0.75, "lengths_Å": {"Ge52–Cl80": 2.2, "Cl80–H81": 2.62}, "stiff_vibrations_per_cm": [2169], "bonded_neighbours_Å": {"Ge52": "Cl80 2.20, Ge44 2.44, Ge45 2.45, Si49 2.46", "Cl80": "Ge52 2.20", "H81": "none"}, "hirshfeld_charges_e": {"Ge52": 0.1, "Cl80": -0.17, "H81": -0.01}, "moments_muB": {"cell": 1.0, "H81": 0.96}, "gap_eV": {"r²SCAN+rVV10": 1.66, "HSE06-D3(BJ)": 2.05}, "dipole_e_Å": -0.25}, {"state": "the surface after the step", "is": "a minimum", "lengths_Å": {"Ge52–Cl80": 2.19}, "stiff_vibrations_per_cm": [2169], "bonded_neighbours_Å": {"Ge52": "Cl80 2.19, Ge44 2.44, Ge45 2.45, Si49 2.46", "Cl80": "Ge52 2.19"}, "hirshfeld_charges_e": {"Ge52": 0.1, "Cl80": -0.17}, "gap_eV": {"r²SCAN+rVV10": 1.66, "HSE06-D3(BJ)": 2.05}, "band_edges_from_the_vacuum_eV": {"r²SCAN+rVV10": {"highest_filled": -5.39, "lowest_empty": -3.72}, "HSE06-D3(BJ)": {"highest_filled": -5.6, "lowest_empty": -3.54}}, "dipole_e_Å": -0.22}, {"state": "the leaving gas", "is": "an atom of H", "bonded_neighbours_Å": {"H81": "none"}, "hirshfeld_charges_e": {"H81": 0.0}, "moments_muB": {"molecule": 1.0, "H81": 1.0}}]}, "structures": {"about": "Positions in Å of the reacting groups and the atoms that hold them, with the vacuum along +z. The minima and saddles are r²SCAN+rVV10's. The slab is periodic in its plane, so two bonded atoms may be printed a cell apart.", "the path's start": "Ge44 6.84 1.43 13.95; Ge45 9.64 4.23 13.88; Si49 6.05 5.10 15.13; Ge52 7.77 3.33 15.19; Cl80 10.89 2.74 17.42; H81 12.12 2.59 17.08", "the saddle": "Ge44 6.82 1.41 13.93; Ge45 9.65 4.24 13.85; Si49 6.05 5.10 15.13; Ge52 7.76 3.33 15.11; Cl80 8.38 2.77 17.23; H81 8.93 2.21 18.94", "the path's end": "Ge44 6.81 1.40 13.93; Ge45 9.66 4.25 13.85; Si49 6.04 5.10 15.13; Ge52 7.76 3.33 15.09; Cl80 8.34 2.84 17.15; H81 9.18 1.95 19.48"}, "run_times": ["search for the step's paths with the learned potential PET-MAD and D3(BJ) (81 atoms): 1,330 s on 16 vCPUs (AMD EPYC).", "starts for a second search with the learned potential PET-MAD and D3(BJ) (81 atoms): 149 s on 8 vCPUs (Intel Xeon).", "searches for saddles and their ends with a learned potential, and not DFT (81 atoms): 74 s on one shared H100.", "single points on a second search's paths with the learned potential PET-MAD and D3(BJ) (81 atoms): 30 s on 4 vCPUs (Intel Xeon).", "search for the lowest product with the learned potential PET-MAD and D3(BJ) (81 atoms): 139 s on 16 vCPUs (AMD EPYC).", "first guesses at the step's saddles with the learned potential PET-MAD and D3(BJ) (81 atoms): 295 s on 16 vCPUs (AMD EPYC).", "relaxations with a learned potential, and not DFT (80 atoms): 13 s on one shared H100.", "checks of the proposed structures with the learned potential PET-MAD and D3(BJ) (81 atoms): 17 s on 8 vCPUs (Intel Xeon).", "single points of a molecule or a capped cluster in HSE06-D3(BJ), ωB97M-V, r²SCAN+rVV10, in a triple-zeta basis, in PySCF, 7 runs (1 to 15 atoms): 6 to 232 s each on 8 vCPUs (AMD EPYC, Intel Xeon).", "CCSD(T) of a molecule or a capped cluster in a triple-zeta basis, with MP2 in a quadruple-zeta one, in PySCF, 5 runs (13 to 15 atoms): 470 to 2,865 s each on 16 vCPUs (AMD EPYC, Intel Xeon).", "CCSD(T) of a molecule or a capped cluster in a triple-zeta basis, with MP2 in a quadruple-zeta one, in PySCF, 2 runs (1 to 2 atoms): 4 to 8 s each on 8 vCPUs (AMD EPYC)."]}